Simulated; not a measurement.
{"formula": "MgCdGe2P4", "space_group": "I-4", "property": "band gap", "method": {"name": "HSE06, without phonons or spin–orbit coupling, but for the values that name the coupling", "program": "dft", "known_error": "In our tests on 150 semiconductors to which it gave 1 to 4 eV, HSE06 missed the measured gap by 0.3 eV on average, and was up to about 1 eV too narrow in ionic ones."}, "values": {"band_gap_eV": 2.18, "gap_type": "direct", "valence_top_at": "Γ", "conduction_bottom_at": "Γ", "least_direct_gap_eV": 2.18, "band_gap_with_spin_orbit_eV": 2.17}, "structure": {"cell": {"a": 5.759, "c": 10.725}, "sites": [["Mg", "2a", 0, 0, 0], ["Cd", "2c", 0, 0.5, 0.25], ["Ge", "2b", 0, 0, 0.5], ["Ge", "2d", 0, 0.5, 0.75], ["P", "8g", 0.218, 0.253, 0.6233]], "relaxed_in": "r²SCAN", "starting_structure": "a calculated one from the Open Quantum Materials Database"}, "ground_state": {"method": "r²SCAN", "program": "dft", "energy_above_hull_meV_per_atom": 0, "band_gap_eV": 1.76, "magnetic_order": "none"}, "notes_on_the_results": {"notes": ["The gap with spin–orbit coupling is HSE06's, less the 0.01 eV that the coupling takes from the gap in r²SCAN on this structure."]}, "run_times": {"this_property": ["HSE06 single point with band energies (8 atoms, 4×4×4 k-mesh, bands at 2 k-points): 49 s on 16 vCPUs (AMD EPYC).", "r²SCAN+SOC single point with band energies (8 atoms, 4×4×4 k-mesh, with a search for the band edges): 45 s on 16 vCPUs (AMD EPYC).", "Together these used 25 vCPU-minutes.", "Of these, the runs added for a study of the band edges with spin–orbit coupling used 12 vCPU-minutes."]}}